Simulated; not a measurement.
{"formula": "Bi", "space_group": "Cmce", "property": "electric field gradients and quadrupole couplings", "method": {"name": "r²SCAN+rVV10", "program": "dft", "known_error": "In our tests on 74 crystals, 83 quadrupole couplings of various elements lay typically 10% from the measured ones, and within 25% four times in five, though small ones can be far off."}, "notes": ["Spin–orbit coupling is left out, which can move the gradients at and beside Bi. In our tests it moved some heavy elements' by next to nothing, and Bi's in Bi₂Se₃ by over half."], "caution": "Some of these results are doubtful; see the notes after them.", "structure": {"cell": {"a": 11.598, "b": 6.644, "c": 6.58}, "sites": [["Bi", "8d", 0.1999, 0, 0], ["Bi", "8f", 0, 0.1873, 0.3422]], "relaxed_in": "r²SCAN+rVV10", "starting_structure": "a calculated one from the Materials Project"}, "values": {"sites": {"Bi1": {"Vzz_1e21_V_per_m2": 9.01, "asymmetry": 0.6, "Vzz_axis": "at 74° to its shortest bond (to Bi)", "isotope": "209Bi", "quadrupole_coupling_size_MHz": 91.9, "highest_NQR_line_MHz": 14.9}, "Bi2": {"Vzz_1e21_V_per_m2": 6.63, "asymmetry": 0.56, "Vzz_axis": "at 79° to its shortest bond (to Bi)", "isotope": "209Bi", "quadrupole_coupling_size_MHz": 67.7, "highest_NQR_line_MHz": 11.0}}}, "ground_state": {"method": "r²SCAN+rVV10", "program": "dft", "energy_above_hull_meV_per_atom": 123, "magnetic_order": "none"}, "notes_on_the_results": {"notes": ["The gradients are for atoms at rest. Vzz is the tensor's principal value of largest size. A coupling is the size of eQVzz/h, for the isotope's tabulated quadrupole moment Q (Stone, IAEA, INDC(NDS)-0833, 2021, and for Bi arXiv:2503.19488). A site's number counts its element's sites in the structure's order. The gradients are calculated with harder PAW data than usual.", "At Bi1, a coarser mesh of k-points changes the gradient by 10%.", "At Bi2, a coarser mesh of k-points changes the gradient by 15%.", "By Löwdin's projections, Bi1's p orbital along the axis of Vzz holds 1.01 electrons, and the two across it 1.04 each on average; Bi2's p orbital along the axis of Vzz holds 0.98 electrons, and the two across it 1.01 each on average. These counts move charge from anions to cations, so they compare only between sites with like neighbours, and to about 0.03 electron. In our tests an imbalance of under 0.2 electron followed the gradient poorly.", "The remaining notes are on the crystal's structure and ground state.", "Started from a learned potential's guess instead, DFT relaxes the crystal into another form, with space group Fmmm and 33.08 Å³ per atom, which is 44 meV per atom lower.", "The crystal lies 123 meV per atom above another structure of this formula, a measured one (COD 9009658) in space group R-3m."]}, "run_times": {"this_property": ["r²SCAN+rVV10 single point with electric field gradients, 2 runs (8 atoms, 800 eV cutoff): 26 s (720 k-points) and 34 s (1,600 k-points) on 16 vCPUs (AMD EPYC).", "r²SCAN+rVV10 single point (8 atoms, 360 k-points): 9 s on 16 vCPUs (AMD EPYC).", "Together these used 18 vCPU-minutes."]}}